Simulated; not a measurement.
{"formula": "CaGeSiO5", "space_group": "C2/c", "property": "Bader charges", "method": {"name": "r²SCAN, with Bader's analysis of the density", "program": "our DFT code", "known_error": "In our tests on over 100 crystals, our DFT code's and VASP's mean charges of an element differed by 0.01 e in the median, and by about 0.3 e at most, in perchlorates, where our DFT code's match a calculation with all the electrons."}, "notes": ["Sites are numbered by element in the order of the structure's list, and are given only where an element's atoms differ by 0.05 e or more.", "A Bader charge is not an oxidation state: in a salt it's usually smaller, and in an alloy it also counts how the atoms share the space.", "Our own script averages the atoms' charges, and gives any maximum of the density on a bond between two like atoms of a non-metal or metalloid to those atoms.", "The remaining notes are on the crystal's structure and ground state.", "The gap in r²SCAN is typically 20 to 30% too narrow, by our tests."], "values": {"mean_charges_e": {"Ca": 1.63, "Ge": 2.62, "Si": 3.31, "O": -1.51}, "charges_of_unlike_sites_e": {"O1": -1.32, "O2": -1.56, "O3": -1.56}, "mean_basin_volumes_Å3": {"Ca": 11.4, "Ge": 6.0, "Si": 2.8, "O": 13.3}}, "structure": {"cell": {"a": 6.483, "b": 8.606, "c": 6.767, "beta": 113.52}, "sites": [["Ca", "4e", 0, 0.3326, 0.25], ["Ge", "4a", 0, 0, 0], ["Si", "4e", 0, 0.6843, 0.25], ["O", "4e", 0, 0.0714, 0.25], ["O", "8f", 0.1014, 0.2063, 0.6121], ["O", "8f", 0.1887, 0.433, 0.9148]], "relaxed_in": "r²SCAN", "starting_structure": "a calculated one from the Open Quantum Materials Database"}, "ground_state": {"method": "r²SCAN", "program": "our DFT code", "energy_above_hull_meV_per_atom": 0, "magnetic_order": "none"}, "run_times": {"this_property": ["Our DFT code, r²SCAN single point with Bader charges (16 atoms, 245 k-points): 9 s on 16 vCPUs (AMD EPYC)."]}}